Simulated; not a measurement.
{"formula": "Na2Li(NH2)3", "space_group": "P4_2/m", "property": "large polarons", "method": {"name": "r²SCAN, by Fröhlich's model and Feynman's solution of it, from the band masses, the Born charges and the vibrations at Γ", "program": "dft", "known_error": "In our tests on six simple semiconductors and halides, the electrons' coupling lay within 20% of the value that follows from measurements in five (listed by Devreese, arXiv:cond-mat/0004497) and was half of it in CuCl (whose measured phonon we took from memory), and holes, edges of d or f bands and compounds of Pb, Bi or Po weren't tested."}, "notes": ["Masses are in electron masses, at the polar phonons' energy from each band edge, and α is the Fröhlich coupling. The model leaves out short-range forces, which can trap a carrier whatever its α.", "The remaining notes are on the crystal's structure and ground state.", "The gap in r²SCAN is typically 20 to 30% too narrow, by our tests."], "structure": {"cell": {"a": 6.2, "c": 10.866}, "sites": [["Na", "2a", 0, 0, 0], ["Na", "2f", 0.5, 0.5, 0.25], ["Na", "4i", 0, 0.5, 0.1425], ["Li", "4j", 0.3578, 0.3473, 0], ["N", "4j", 0.2742, 0.6607, 0], ["N", "8k", 0.2015, 0.7236, 0.3389], ["H", "8k", 0.0557, 0.6554, 0.3586], ["H", "8k", 0.1652, 0.1627, 0.2266], ["H", "8k", 0.2432, 0.3082, 0.4263]], "relaxed_in": "r²SCAN", "starting_structure": "a calculated one from the Materials Project"}, "values": {"electron_frohlich_coupling": 3.89, "electron_polaron_binding_meV": 179, "electron_polaron_mass_m_e": 1.2, "hole_frohlich_coupling": 15.4, "hole_polaron_binding_meV": null, "hole_polaron_mass_m_e": null, "mean_longitudinal_polar_phonon_meV": 44}, "ground_state": {"method": "r²SCAN", "program": "dft", "energy_above_hull_meV_per_atom": 0, "magnetic_order": "none"}, "notes_on_the_results": {"notes": ["ε∞ is 2.67 and ε₀ is 15.6, and 1/ε∞ − 1/ε₀, as a mean over directions, is 0.311. The longitudinal polar modes that screen most lie between 27 and 74 meV.", "Electrons, at Γ: the conductivity mass is 0.48, and α uses ⟨√m⟩² = 0.47. Summed over the polar modes, α is 3.89, and with a mean phonon of 44 meV the length √(ħ/2mω) is 13.6 Å. The polaron is bound by 179 meV, and its mass is 1.2.", "Holes, at M: the conductivity mass is 6.6, and α uses ⟨√m⟩² = 7.4. Summed over the polar modes, α is 15.41, and with a mean phonon of 43 meV the length √(ħ/2mω) is 3.5 Å. The polaron is bound by 1210 meV, and its mass is 10000. With the band's anisotropy, the coupling adds to the polaron's mass, to first order, as α = 22.42 would in a round band. By direction and band, the masses run from about 1.6 to 20 or more, so one mass stands for them only roughly. The polaron's binding and mass count as no value, since so strongly coupled a carrier may well trap itself and hop, which a large polaron's model doesn't describe. Many carriers would lie further from the edge than the band was followed, so the conductivity mass and the polaron's mass are rough.", "Each band within 0.12 eV of an edge is calculated out to 0.4 Å⁻¹ from it, and interpolated smoothly between the calculated directions. The conductivity mass is from the carriers' mean squared speed in those bands, by Boltzmann's weights. Their kT is set to two fifths of the phonons' energy, so that a parabolic band's current would be carried at that energy.", "For the coupling and the range of masses, a band is taken as a parabola in each direction, which understates α and the polaron's mass where it flattens further out. Where it doesn't reach the phonons' energy, the parabola is fitted where it comes nearest to that, and is rough. In the coupling, a split-off band counts by its Boltzmann factor at 300 K, or is left out if it's over 0.04 eV away and flat in some direction. A polaron's mass is the conductivity mass times the factor that Feynman's whole solution gives for the ellipsoid that best fits its band."]}, "run_times": {"this_property": ["r²SCAN DFPT Γ-point phonons, permittivity and Born charges with their ground state (48 atoms, 36 k-points, further k-points of its own for the field's response): 76 s on 16 vCPUs (AMD EPYC).", "r²SCAN single point with band energies, 2 runs (48 atoms, 36 k-points, bands at 49 k-points): 8 to 12 s each on 16 vCPUs (AMD EPYC).", "Together these used 26 vCPU-minutes."]}}